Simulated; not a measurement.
{"formula": "SrCoAs2O7", "space_group": "P2_1/c", "property": "orbital make-up of the electronic states", "method": {"name": "r²SCAN+U (U = 2.3 eV on Co), with Löwdin's projections of the states", "program": "our DFT code", "known_error": "In our tests on eleven compounds of Cr to Ni, VASP's U, which acts on other orbitals than our DFT code's, gave the d states 1 to 9 points more of the valence edge, in one made the lowest empty state another band's, and moved the d states' centre up by up to 0.4 eV and the anion's p down by up to 0.6 in the five where those were compared, while another choice of orbitals often changes a share by 10 to 60% of itself."}, "notes": ["Our DFT code projects the states on free atoms' orbitals, made orthogonal by Löwdin's method, and our own script averages over energy, so counts and shares are approximate.", "A shell's centre is the mean energy of the middle 80% of its filled states, over all its element's atoms, and its marks are the means around their 10% and 90% points. Its count includes its share of the bonds, so a formally empty shell has one too.", "What a shell has below the lowest energy that is counted, as in the 2s bands of N, O and F, is left out, so its count can be short.", "Energies are from the valence-band top, and states are counted down to −12 eV, or −17 for As 4s. A shell may have gaps between its marks, so its centre is a mean and needn't be a level. Weight in a distant band can pull a mark far out, and the centre too.", "The U lowers the filled states of the shell that it acts on and raises the empty ones, so these figures depend on its size.", "The shares of the highest filled and the lowest empty state are means over any states that are degenerate with them. Those within 0.3 eV can differ, since a flatter band nearby can outweigh that state.", "The empty d shell of Sr is projected on for the shares, and not for the counts.", "The d shell of Sr is wide enough to take in part of the neighbours' states, so its weight in the filled states can be too high.", "The remaining notes are on the crystal's structure and ground state.", "In our tests on oxides, the gap in r²SCAN with a U missed measured ones by 0.5 eV on average, and was about as often too wide as too narrow.", "r²SCAN+U can choose the wrong magnetic order, or give one to a crystal that really has none."], "caution": "Some of these results are doubtful; see the notes after them.", "structure": {"cell": {"a": 5.54, "b": 8.386, "c": 14.119, "beta": 112.02}, "sites": [["Sr", "4e", 0.0101, 0.1708, 0.22], ["Co", "4e", 0.276, 0.6424, 0.6073], ["As", "4e", 0.3388, 0.1961, 0.0144], ["As", "4e", 0.4183, 0.0241, 0.6636], ["O", "4e", 0.0977, 0.1746, 0.9003], ["O", "4e", 0.1757, 0.0472, 0.7041], ["O", "4e", 0.2724, 0.0996, 0.1068], ["O", "4e", 0.3068, 0.6182, 0.7646], ["O", "4e", 0.3175, 0.1001, 0.5388], ["O", "4e", 0.3544, 0.6558, 0.4746], ["O", "4e", 0.501, 0.6651, 0.1539]], "relaxed_in": "r²SCAN+U (U = 2.3 eV on Co)", "starting_structure": "a measured one from the Crystallography Open Database"}, "values": {"filled_shells": {"Co 3d": {"electrons_per_atom": 7.2, "centre_eV": -2.4, "lower_mark_eV": -5.0, "upper_mark_eV": -0.2}, "As 4s": {"electrons_per_atom": 0.5, "centre_eV": -9.15, "lower_mark_eV": -10.1, "upper_mark_eV": -7.0}, "As 4p": {"electrons_per_atom": 1.2, "centre_eV": -5.34, "lower_mark_eV": -7.2, "upper_mark_eV": -3.0}, "O 2p": {"electrons_per_atom": 5.0, "centre_eV": -3.03, "lower_mark_eV": -6.4, "upper_mark_eV": -1.2}}, "shares_within_0.3_eV_of_the_valence_band_top_percent": {"Co 3d": 71, "O 2p": 27, "As 4p": 1, "the rest": 1}, "shares_within_0.3_eV_of_the_conduction_band_bottom_percent": {"As 4s": 19, "O 2p": 18, "Co 3d": 10, "As 4p": 1, "Sr 4d": 1, "the rest": 52}, "shares_of_the_highest_filled_state_percent": {"Co 3d": 70, "O 2p": 29, "the rest": 1}, "shares_of_the_lowest_empty_state_percent": {"As 4s": 19, "O 2p": 17, "As 4p": 1, "Co 3d": 1, "the rest": 62}}, "ground_state": {"method": "r²SCAN+U", "program": "our DFT code", "energy_above_hull_meV_per_atom": 0, "magnetic_order": "antiferromagnetic", "kind_of_order_is_decided_in_this_method": false}, "notes_on_the_results": {"notes": ["The rest of the states lies in shells that aren't named, such as most elements' outer s, or in no orbital, as between the atoms. At the conduction-band bottom it is so large that the named shells are a poor description. Most metals' empty p shells aren't projected on, so their neighbours' counts and shares take in part of that weight.", "The remaining notes are on the crystal's structure and ground state.", "The magnetic order is undecided, since the lowest states are too close to rank with confidence.", "The gap depends on the order: in r²SCAN+U and on the same k-points, another state, with a net moment of 1.5 μB per formula unit, has a gap that is 0.07 eV narrower.", "The electrons with a U may settle in several states, and this is the lowest that a search found in this cell."]}, "run_times": {"this_property": ["Our DFT code, r²SCAN+U single point with density of states, 2 runs (44 atoms, 45 k-points, 350-point k-mesh for the density of states, spin-polarised): 11 to 13 min each on 16 vCPUs (AMD EPYC).", "Of these, the runs added for the analysis of the shells (methods run: r²SCAN+U) used 3.4 vCPU-hours.", "Of these, the runs added for the analysis of the band edges (methods run: r²SCAN+U) used 2.8 vCPU-hours.", "A calculation may also rest on runs that weren't added for it."]}}